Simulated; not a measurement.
{"formula": "CaAuBi", "space_group": "P6_3mc", "property": "Bader charges", "method": {"name": "r²SCAN+rVV10, with Bader's analysis of the density", "program": "our DFT code", "known_error": "In our tests on over 100 crystals, our DFT code's and VASP's mean charges of an element differed by 0.01 e in the median, and by about 0.3 e at most, in perchlorates, where our DFT code's match a calculation with all the electrons."}, "notes": ["A Bader charge is not an oxidation state: in a salt it's usually smaller, and in an alloy it also counts how the atoms share the space.", "Our own script averages the atoms' charges, and gives any maximum of the density on a bond between two like atoms of a non-metal or metalloid to those atoms.", "Electrons between the atoms, as in an electride, count as an atom's unless the density has a maximum there.", "The values leave out spin–orbit coupling.", "The remaining notes are on the crystal's structure and ground state.", "A real form can lie above another if it is made at high pressure or temperature. DFT can also misrank two forms, as r²SCAN puts rutile above anatase, and hcp Co above bcc."], "values": {"mean_charges_e": {"Ca": 1.41, "Au": -0.98, "Bi": -0.43}, "mean_basin_volumes_Å3": {"Ca": 14.5, "Au": 29.6, "Bi": 33.0}}, "structure": {"cell": {"a": 4.783, "c": 7.773}, "sites": [["Ca", "2a", 0, 0, 0], ["Au", "2b", "1/3", "2/3", 0.1755], ["Bi", "2b", "1/3", "2/3", 0.7786]], "relaxed_in": "r²SCAN+rVV10", "starting_structure": "a calculated one from the Materials Project"}, "ground_state": {"method": "r²SCAN+rVV10", "program": "our DFT code", "energy_above_hull_meV_per_atom": 38, "magnetic_order": "none"}, "notes_on_the_results": {"notes": ["The remaining notes are on the crystal's structure and ground state.", "The crystal lies 38 meV per atom above another structure of this formula, a measured one (COD 1510599) in space group F-43m."]}, "run_times": {"this_property": ["Our DFT code, r²SCAN+rVV10 single point with Bader charges (6 atoms, 847 k-points): 18 s on 4 vCPUs (AMD EPYC)."]}}